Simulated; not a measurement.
{"formula": "SrFe2(P2O7)2", "space_group": "P-1", "property": "Bader charges", "method": {"name": "r²SCAN+U (U = 2.5 eV on Fe), with Bader's analysis of the density", "program": "our DFT code", "known_error": "In our tests on over 100 crystals, our DFT code's and VASP's mean charges of an element differed by 0.01 e in the median, and by about 0.3 e at most, in perchlorates, where our DFT code's match a calculation with all the electrons."}, "notes": ["Sites are numbered by element in the order of the structure's list, and are given only where an element's atoms differ by 0.05 e or more.", "A Bader charge is not an oxidation state: in a salt it's usually smaller, and in an alloy it also counts how the atoms share the space.", "Our own script averages the atoms' charges, and gives any maximum of the density on a bond between two like atoms of a non-metal or metalloid to those atoms.", "The remaining notes are on the crystal's structure and ground state.", "In our tests on oxides, the gap in r²SCAN with a U missed measured ones by 0.5 eV on average, and was about as often too wide as too narrow.", "r²SCAN+U can choose the wrong magnetic order, or give one to a crystal that really has none."], "values": {"mean_charges_e": {"Sr": 1.73, "Fe": 2.07, "P": 3.89, "O": -1.53}, "charges_of_unlike_sites_e": {"O1": -1.52, "O2": -1.53, "O3": -1.53, "O4": -1.6, "O5": -1.5, "O6": -1.5, "O7": -1.54}, "mean_basin_volumes_Å3": {"Sr": 18.2, "Fe": 7.4, "P": 2.8, "O": 15.3}}, "structure": {"cell": {"a": 4.815, "b": 7.147, "c": 7.847, "alpha": 89.92, "beta": 87.62, "gamma": 72.84}, "sites": [["Sr", "1a", 0, 0, 0], ["Fe", "1b", 0, 0, 0.5], ["Fe", "1e", 0.5, 0.5, 0], ["P", "2i", 0.0362, 0.3794, 0.2446], ["P", "2i", 0.3815, 0.2307, 0.7012], ["O", "2i", 0.0895, 0.1932, 0.3444], ["O", "2i", 0.1116, 0.6473, 0.9202], ["O", "2i", 0.1793, 0.1008, 0.7077], ["O", "2i", 0.1897, 0.4473, 0.6509], ["O", "2i", 0.313, 0.4331, 0.2084], ["O", "2i", 0.3821, 0.8203, 0.4358], ["O", "2i", 0.4918, 0.2401, 0.8821]], "relaxed_in": "r²SCAN+U (U = 2.5 eV on Fe)", "starting_structure": "a measured one from the Crystallography Open Database"}, "ground_state": {"method": "r²SCAN+U", "program": "our DFT code", "energy_above_hull_meV_per_atom": 0, "magnetic_order": "ferrimagnetic"}, "notes_on_the_results": {"notes": ["The remaining notes are on the crystal's structure and ground state.", "Its opposed Fe moments are equal, as in an antiferromagnet, and it counts as ferrimagnetic only because no symmetry relates their sites."]}, "run_times": {"this_property": ["Our DFT code, r²SCAN+U single point with Bader charges (21 atoms, 160 k-points, spin-polarised): 36 s on 16 vCPUs (AMD EPYC)."]}}